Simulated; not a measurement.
{"formula": "NiSi", "space_group": "Pnma", "property": "relaxed structure and ground state", "method": {"name": "vdW-DF3-opt2", "program": "VASP 6.6.1", "in_general": "The crystal is relaxed with density functional theory in VASP, a plane-wave PAW code, using vdW-DF3-opt2, a nonlocal van der Waals functional, with spin. DFT starts from a learned potential's guess (PET-MAD or PET-OMat) where that lies near the starting structure, and from the starting structure too where the guess goes far. A few collinear magnetic orders are tried wherever a moment survives, and the relaxation keeps the starting symmetry unless such an order lowers it. All this is at 0 K, for perfectly ordered crystals, without zero-point energy, spin–orbit coupling or a Hubbard U. VASP gives the energies, forces and stresses, and our own optimiser moves the atoms and the cell, with the stress corrected for the finite cutoff."}, "values": {"volume_Å3_per_atom": 12.08, "density_g_per_cm3": 5.97, "formation_energy_eV_per_atom": -0.511, "band_gap_eV": 0.0, "magnetic_order": "none"}, "structure": {"cell": {"a": 5.164, "b": 3.351, "c": 5.584}, "sites": [["Ni", "4c", 0.008, 0.25, 0.1884], ["Si", "4c", 0.1804, 0.25, 0.5844]], "relaxed_in": "vdW-DF3-opt2", "starting_structure": "a measured one from the Crystallography Open Database", "before_relaxation": {"space_group": "Pnma", "cell": {"a": 5.173, "b": 3.338, "c": 5.605}, "sites": [["Ni", "4c", 0.0078, 0.25, 0.1875], ["Si", "4c", 0.1787, 0.25, 0.5825]]}}, "measured": ["Measured at an unlisted temperature: a = 5.173 Å, b = 3.338 Å and c = 5.605 Å (Lord et al., Journal of Applied Crystallography, 2015; COD 2300558). The relaxed volume is 0.2% smaller. In the measured cell, the relaxed fractional coordinates put every atom within 0.02 Å of its measured place."], "notes_on_the_results": {"notes": ["Relaxed NiSi: space group Pnma, 8 atoms in the primitive cell, 12.08 Å³ per atom, 5.97 g/cm³", "Neighbours: Ni has 6 Si at 2.28 to 2.39 Å and 4 Ni (2 at 2.67 and 2 at 2.69 Å). Si has 6 Ni at 2.28 to 2.39 Å and 2 Si at 2.68 Å.", "Formation energy: −0.511 eV per atom, from ferromagnetic fcc Ni (space group Fm-3m) and Si (space group Fd-3m).", "Magnetism: no moments. No lower state came from starting with parallel spins.", "Band gap (vdW-DF3-opt2): none, so it is a metal. The density of states at the Fermi level, averaged over about 0.1 eV, is 0.26 per eV per atom."]}, "run_times": {"this_calculation": ["VASP, vdW-DF3-opt2 single point, 5 runs (8 atoms): from 36 s (54 k-points, spin-polarised, light settings) to 84 s (240 k-points, spin-polarised, light settings) on 16 vCPUs, summing to 5.1 min.", "The learned potential PET-OMat, finite-difference Hessian to precondition DFT's relaxation, 2 runs (8 atoms): 10 s each on 4 vCPUs (AMD EPYC).", "VASP, vdW-DF3-opt2 relaxation, 2 runs (8 atoms, 4 steps): 2.9 min (224 k-points) and 5.8 min (480 k-points) on 16 vCPUs.", "VASP, vdW-DF3-opt2 single point with band energies (8 atoms, 450 k-points, bands at 222 k-points): 2.4 min on 16 vCPUs (AMD EPYC).", "Together these used 4.3 vCPU-hours."]}}